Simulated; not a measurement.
{"formula": "Ag3Te2Se4", "space_group": "C2/m", "property": "orbital make-up of the electronic states", "method": {"name": "r²SCAN+rVV10, with Löwdin's projections of the states", "program": "our DFT code", "known_error": "In our tests on 61 crystals, our DFT code and VASP agreed within 0.05 eV on a centre and 1 point on a share nine times in ten, but another choice of orbitals often changes a share by 10 to 60% of itself, and typically moves a centre by 0.1 eV, or by 0.3 for an early metal's d and 0.7 for a metal's p."}, "notes": ["Our DFT code projects the states on free atoms' orbitals, made orthogonal by Löwdin's method, and our own script averages over energy, so counts and shares are approximate.", "A shell's centre is the mean energy of the middle 80% of its filled states, over all its element's atoms, and its marks are the means around their 10% and 90% points. Its count includes its share of the bonds, so a formally empty shell has one too.", "Energies are from the Fermi level, and states are counted down to −12 eV, or −17 for Te 5s, Te 5p and Se 4p. A shell may have gaps between its marks, so its centre is a mean and needn't be a level. Weight in a distant band can pull a mark far out, and the centre too.", "Densities of states are of both spins, and are converged to about 5%, except beside narrow peaks and in dips. Those at the Fermi level are averaged over about 0.1 eV, so beside a steep edge they take in its tail.", "The rest of the states lies in shells that aren't named, such as most elements' outer s, or in no orbital, as between the atoms. Most metals' empty p shells aren't projected on, so their neighbours' counts and shares take in part of that weight.", "These states are calculated without spin–orbit coupling, which would split Se 4p and Te 5p."], "structure": {"cell": {"a": 13.252, "b": 3.704, "c": 10.298, "beta": 117.3}, "sites": [["Ag", "2a", 0, 0, 0], ["Ag", "4i", 0.2098, 0, 0.8419], ["Te", "4i", 0.4171, 0, 0.555], ["Se", "4i", 0.2445, 0, 0.3078], ["Se", "4i", 0.4151, 0, 0.0975]], "relaxed_in": "r²SCAN+rVV10", "starting_structure": "a calculated one from the Alexandria database"}, "values": {"filled_shells": {"Ag 4d": {"electrons_per_atom": 9.7, "centre_eV": -4.03, "lower_mark_eV": -5.2, "upper_mark_eV": -2.4}, "Te 5s": {"electrons_per_atom": 1.9, "centre_eV": -11.39, "lower_mark_eV": -14.3, "upper_mark_eV": -6.5}, "Te 5p": {"electrons_per_atom": 3.7, "centre_eV": -3.31, "lower_mark_eV": null, "upper_mark_eV": -0.8}, "Se 4p": {"electrons_per_atom": 4.6, "centre_eV": -2.96, "lower_mark_eV": -5.5, "upper_mark_eV": -0.6}}, "states_at_the_fermi_level_per_eV_per_atom": 0.32, "mean_states_per_eV_per_atom_in_ranges_from_the_fermi_level": {"−1.5 to 0 eV": 0.65, "−0.3 to 0 eV": 0.47, "0 to 0.3 eV": 0.29, "0 to 1.5 eV": 0.25}, "shares_at_the_fermi_level_percent": {"Se 4p": 56, "Te 5p": 25, "Ag 4d": 14, "Te 5s": 1, "the rest": 5}, "states_at_the_fermi_level_per_eV_per_atom_of_its_element": {"Ag 4d": 0.13, "Te 5s": 0.018, "Te 5p": 0.36, "Se 4p": 0.4}}, "ground_state": {"method": "r²SCAN+rVV10", "program": "our DFT code", "energy_above_hull_meV_per_atom": 61, "magnetic_order": "none"}, "notes_on_the_results": {"notes": ["Part of Te 5p lies far down, among the s bands, which pull its lower mark down to −7.1 eV, so that isn't given as a value.", "Within 1.5 eV of the Fermi level the density of states, per eV and atom and averaged over about 0.1 eV, is highest (0.81) at −0.70 eV. Within 1.5 eV of the Fermi level it is lowest (0.16) at +1.05 eV."]}, "run_times": {"this_property": ["Our DFT code, r²SCAN+rVV10 single point with density of states (9 atoms, 10×10×10 k-mesh, 19×19×19 k-mesh for the density of states): 13 min on 16 vCPUs (AMD EPYC)."]}}